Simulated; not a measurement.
{"formula": "Ti5CrRu4", "space_group": "P4/mmm", "property": "Bader charges", "method": {"name": "r²SCAN, with Bader's analysis of the density", "program": "our DFT code", "known_error": "In our tests on over 100 crystals, our DFT code's and VASP's mean charges of an element differed by 0.01 e in the median, and by about 0.3 e at most, in perchlorates, where our DFT code's match a calculation with all the electrons."}, "notes": ["Sites are numbered by element in the order of the structure's list, and are given only where an element's atoms differ by 0.05 e or more.", "A Bader charge is not an oxidation state: in a salt it's usually smaller, and in an alloy it also counts how the atoms share the space.", "Our own script averages the atoms' charges, and gives any maximum of the density on a bond between two like atoms of a non-metal or metalloid to those atoms.", "Electrons between the atoms, as in an electride, count as an atom's unless the density has a maximum there.", "The remaining notes are on the crystal's structure and ground state.", "r²SCAN puts the magnetic metals Cr, Fe and Co too low in energy beside many of their compounds, so one that has been made can seem unstable, most of all where that element is among its competing phases.", "r²SCAN can give a metal moments that are too large, or that the real one lacks, and can choose the wrong order."], "structure": {"cell": {"a": 3.061, "c": 15.4}, "sites": [["Ti", "1a", 0, 0, 0], ["Ti", "2g", 0, 0, 0.2], ["Ti", "2g", 0, 0, 0.3987], ["Cr", "1d", 0.5, 0.5, 0.5], ["Ru", "2h", 0.5, 0.5, 0.0996], ["Ru", "2h", 0.5, 0.5, 0.2988]], "relaxed_in": "r²SCAN", "starting_structure": "a calculated one from the Alexandria database"}, "values": {"mean_charges_e": {"Ti": 1.35, "Cr": -0.78, "Ru": -1.49}, "charges_of_unlike_sites_e": {"Ti1": 1.45, "Ti2": 1.44, "Ti3": 1.21, "Ru1": -1.45, "Ru2": -1.54}, "mean_basin_volumes_Å3": {"Ti": 9.5, "Cr": 16.9, "Ru": 19.9}}, "ground_state": {"method": "r²SCAN", "program": "our DFT code", "energy_above_hull_meV_per_atom": 18, "magnetic_order": "ferromagnetic"}, "run_times": {"this_property": ["Our DFT code, r²SCAN single point with Bader charges (10 atoms, 676 k-points, spin-polarised): 25 s on 16 vCPUs (AMD EPYC)."]}}